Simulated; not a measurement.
{"formula": "TeO3", "space_group": "Pnma", "property": "electronic permittivity and Born charges", "method": {"name": "HSE06 perturbation theory, with the ions held, on the structure from r²SCAN", "program": "dft", "known_error": "In our tests of HSE06 on 19 crystals without moments, the electronic permittivity was typically 2% from the measured one, and at worst 35% too low."}, "notes": ["The indices and the reflectance, at normal incidence, hold well below the gap and above the vibrations, and the polarisability is by Clausius and Mossotti's relation. A single permittivity is a mean over directions, and the single index and the reflectance follow from the mean electronic permittivity. The principal indices are listed lowest first, and the birefringence is their spread.", "Tensors have x along a and y in the plane of a and b, and a Born tensor is that of the atom at its site's listed position, with a row for each direction of the field. An element's sites are numbered in the structure's order.", "The structure's stability wasn't tested in HSE06.", "The values leave out spin–orbit coupling.", "The remaining notes are on the crystal's structure and ground state.", "The gap in r²SCAN is typically 20 to 30% too narrow, by our tests."], "values": {"electronic_permittivity": 4.2, "refractive_index": 2.05, "principal_refractive_indices": [2.024, 2.053, 2.068], "birefringence": 0.044, "reflectance_below_the_gap": 0.118, "electronic_polarisability_Å3_per_formula_unit": 5.81, "electronic_permittivity_tensor": [[4.28, 0, 0], [0, 4.22, 0], [0, 0, 4.1]], "born_charges_e": [{"site": "Te", "mean": 6.0, "tensor": [[6.11, -0.07, -1.2], [0.25, 6.0, 1.33], [0.9, -1.28, 5.88]]}, {"site": "O1", "mean": -2.0, "tensor": [[-1.2, 0, 0.04], [0, -3.49, 0], [-0.13, 0, -1.3]]}, {"site": "O2", "mean": -2.0, "tensor": [[-2.45, 0.03, 1.11], [-0.02, -1.25, 0.11], [1.09, 0.04, -2.29]]}]}, "structure": {"cell": {"a": 5.201, "b": 7.252, "c": 5.006}, "sites": [["Te", "4a", 0, 0, 0], ["O", "4c", 0.0255, 0.25, 0.1231], ["O", "8d", 0.1907, 0.0608, 0.6848]], "relaxed_in": "r²SCAN", "starting_structure": "a calculated one from the Materials Project"}, "ground_state": {"method": "r²SCAN", "program": "dft", "energy_above_hull_meV_per_atom": 17, "magnetic_order": "none"}, "notes_on_the_results": {"notes": ["The remaining notes are on the crystal's structure and ground state.", "The crystal lies 17 meV per atom above another structure of this formula, a measured one (COD 7035629) in space group R-3c."]}, "run_times": {"this_property": ["HSE06 single point (16 atoms, 24 k-points): 10 s on 16 vCPUs (AMD EPYC).", "HSE06 DFPT permittivity and Born charges with their ground state (16 atoms, 24 k-points, further k-points of its own for the field's response): 53 s on 16 vCPUs (AMD EPYC).", "Together these used 17 vCPU-minutes."]}}